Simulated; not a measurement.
{"formula": "CaLaPtCu", "space_group": "Amm2", "property": "surface energy and work function", "of": {"face": "(0 0 1)", "terminations": ["La, with Pt at 0.68 Å beneath it as cut", "Ca, with Cu at 0.78 Å beneath it as cut"]}, "method": {"name": "r²SCAN on a slab", "program": "dft", "known_error": "In our r²SCAN tests, work functions were 0.2 eV too low on average and up to 0.7 (37 faces of 16 crystals), and five elements' mean surface energies within 21% of measurement; compounds' are untested."}, "notes": ["The surface stress is rough: in our test on one face of a metal, it went from 0.8 to 1.9 N/m with the mesh and the thickness.", "The cut breaks 22.7 Ca–La (3.85 Å), 5.7 Ca–Pt (3.14 Å) and 5.7 La–Cu (3.24 Å) bonds per nm², for the two new faces together.", "The slab's two sides differ, so its energy and stress are their means, and any pair of numbers is in the order of the terminations.", "The slab is bare and stoichiometric. A learned potential (PET-OMat) chose its cut and starting positions, from which r²SCAN relaxed it, with its middle held. A reconstruction may have been missed, and no other thickness was tried.", "The values leave out spin–orbit coupling."], "values": {"mean_surface_energy_J_per_m2": 0.64, "work_function_eV": [2.48, 2.34], "mean_tensile_surface_stress_averaged_over_directions_N_per_m": 1.0, "outer_atoms_move_out_from_slab_middle_A": [{"La": 0.01}, {"Ca": -0.03}]}, "structure": {"cell": {"a": 4.319, "b": 4.079, "c": 11.018}, "sites": [["Ca", "2a", 0, 0, 0], ["La", "2b", 0.5, 0, 0.2771], ["Pt", "2a", 0, 0, 0.715], ["Cu", "2b", 0.5, 0, 0.5708]], "relaxed_in": "r²SCAN", "starting_structure": "a calculated one from the Alexandria database", "slab": {"atoms": 12, "thickness_A": 16.5, "surface_cell": {"a": 4.08, "b": 4.32, "gamma": 90.0}}}, "ground_state": {"method": "r²SCAN", "program": "dft", "energy_above_hull_meV_per_atom": 18, "magnetic_order": "none"}, "run_times": {"this_property": ["The learned potential PET-OMat, first guess at the structure, which DFT may not use (4 atoms): 7 s on 4 vCPUs (AMD EPYC).", "The learned potential PET-OMat, screening and relaxations of candidate slabs, 3 runs (at most 112 atoms): from 23 s (1 face) to 85 s (12 faces) on 16 vCPUs (AMD EPYC), summing to 2.3 min.", "r²SCAN relaxation in a fixed cell, 5 runs (cell with vacuum): from 14 s (12 atoms, 81 k-points, 4 steps) to 2.6 min (32 atoms, 36 k-points, 4 steps) on 16 vCPUs, summing to 7.2 min.", "r²SCAN single point, 8 runs: from 10 s (4 atoms, 3,136 k-points) to 2.2 min (32 atoms, 70 k-points, cell with vacuum) on 16 vCPUs, summing to 7.2 min.", "r²SCAN single point, 2 runs (4 atoms): 81 s (2,210 k-points) and 82 s (2,184 k-points) on 4 vCPUs (Intel Xeon).", "Together these used 4.6 vCPU-hours.", "These runs were for 5 cuts of its faces together."]}}